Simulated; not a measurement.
{"formula": "LaAg2Zn5", "space_group": "Immm", "property": "orbital make-up of the electronic states", "method": {"name": "r²SCAN, with Löwdin's projections of the states", "program": "our DFT code", "known_error": "In our tests on 61 crystals, our DFT code and VASP agreed within 0.05 eV on a centre and 1 point on a share nine times in ten, but another choice of orbitals often changes a share by 10 to 60% of itself, and typically moves a centre by 0.1 eV, or by 0.3 for an early metal's d and 0.7 for a metal's p."}, "notes": ["Our DFT code projects the states on free atoms' orbitals, made orthogonal by Löwdin's method, and our own script averages over energy, so counts and shares are approximate.", "A shell's centre is the mean energy of the middle 80% of its filled states, over all its element's atoms, and its marks are the means around their 10% and 90% points. Its count includes its share of the bonds, so a formally empty shell has one too.", "In our tests against measurement (in arXiv:1505.05245 and arXiv:2007.11150), r²SCAN put the d states of Zn and Cd 1.6 to 3.2 eV too high.", "Energies are from the Fermi level, and states are counted down to −12 eV, or −17 for La 5d and Zn 3d. A shell may have gaps between its marks, so its centre is a mean and needn't be a level. Weight in a distant band can pull a mark far out, and the centre too.", "Densities of states are of both spins, and are converged to about 5%, except beside narrow peaks and in dips. Those at the Fermi level are averaged over about 0.1 eV, so beside a steep edge they take in its tail.", "The d shell of La is wide enough to take in part of the neighbours' states, so its weight in the filled states and at the Fermi level can be too high.", "The f shell of La is empty in the free atom, so its count is mixed in from other states, and its weight in the filled states and at the Fermi level depends much on the projection."], "caution": "Some of these results are doubtful; see the notes after them.", "values": {"filled_shells": {"La 5d": {"electrons_per_atom": 2.7, "centre_eV": -1.92, "lower_mark_eV": -5.9, "upper_mark_eV": -0.2}, "La 4f": {"electrons_per_atom": 0.2, "centre_eV": -1.5, "lower_mark_eV": -5.6, "upper_mark_eV": -0.1}, "Ag 4d": {"electrons_per_atom": 9.8, "centre_eV": -5.28, "lower_mark_eV": -6.5, "upper_mark_eV": -4.5}, "Zn 3d": {"electrons_per_atom": 10.0, "centre_eV": -7.44, "lower_mark_eV": -7.9, "upper_mark_eV": -6.8}}, "states_at_the_fermi_level_per_eV_per_atom": 0.46, "mean_states_per_eV_per_atom_in_ranges_from_the_fermi_level": {"−1.5 to 0 eV": 0.4, "−0.3 to 0 eV": 0.45, "0 to 0.3 eV": 0.45, "0 to 1.5 eV": 0.39}, "shares_at_the_fermi_level_percent": {"La 5d": 32, "La 4f": 3, "Ag 4d": 3, "Zn 3d": 1, "the rest": 61}, "states_at_the_fermi_level_per_eV_per_atom_of_its_element": {"La 5d": 1.15, "La 4f": 0.13, "Ag 4d": 0.047, "Zn 3d": 0.007}}, "structure": {"cell": {"a": 4.137, "b": 7.104, "c": 10.225}, "sites": [["La", "2a", 0, 0, 0], ["Ag", "4j", 0.5, 0, 0.2512], ["Zn", "2d", 0.5, 0, 0.5], ["Zn", "8l", 0, 0.1828, 0.3706]], "relaxed_in": "r²SCAN", "starting_structure": "a calculated one from the Alexandria database"}, "ground_state": {"method": "r²SCAN", "program": "our DFT code", "energy_above_hull_meV_per_atom": 88, "magnetic_order": "none"}, "notes_on_the_results": {"notes": ["Within 1.5 eV of the Fermi level the density of states, per eV and atom and averaged over about 0.1 eV, is highest (0.49) at −0.65 eV. Within 1.5 eV of the Fermi level it is lowest (0.28) at −1.45 eV.", "The rest of the states lies in shells that aren't named, such as most elements' outer s, or in no orbital, as between the atoms. At the Fermi level it is so large that the named shells are a poor description. Most metals' empty p shells aren't projected on, so their neighbours' counts and shares take in part of that weight."]}, "run_times": {"this_property": ["Our DFT code, r²SCAN single point with density of states (8 atoms, 10×10×10 k-mesh, 18×18×18 k-mesh for the density of states): 41 s on 16 vCPUs (AMD EPYC)."]}}